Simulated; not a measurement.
{"material": "amorphous SiO₂/largely crystalline HfO₂ with an oxide layer of 75% Tb and 25% P", "family": "dipole layers between amorphous silica and largely crystalline hafnia", "design": {"dopant": "Tb", "codopant": "P", "share": 25}, "added_cations_1e14_per_cm2": {"P": 1.81, "Tb": 5.44}, "method": "Learned potentials made this structure. NEP89 quenched the two films, and PET-MAD relaxed them, and then, with every mass set to 25 u, melted the middle of the stack at 5000 K, held it at 3200 K for 4.5 ps, cooled it to 1400 K in 9 ps and then to 100 K, and relaxed it. r²SCAN in our DFT code at 500 eV (PAW, Γ point, dipole correction) then relaxed it for up to 12 steps, towards 0.12 eV/Å. Atoms tagged 0 stayed where the potentials put them, and those tagged 2 moved as one body. The undoped stacks' and crystalline oxides' values were calculated beforehand in our DFT code, with the same PAW files. A threshold shift is the vacuum step of a blank, which is the same stack with a layer of HfO₂, less this stack's. The learned potential is poor for open 4f shells, so it melted Y in place of Tb, and only the DFT relaxation tells the two apart. There Tb is trivalent, with its 4f electrons held in the core, so their levels are left out of the gap. In trials with P alone, no chain of bonds joined the silica to the hafnia in 3 of 16 cells. The shift of such a cell is that of two separate faces with the oxide between them, and not of a bonded gate stack.", "check_against_measurements": "This method missed its check: for six elements, differences between mean shifts were 0.32 V off, where 0.25 was allowed and predicting no change gives 0.44. That supports a large change's direction, and not its size. The other quantities are unchecked. No measured shift was compared for P. No measured shift was compared for Tb.", "limits": "There is no silicon channel, gate metal or fixed charge, and the layer was put at the interface by hand. The potentials have no explicit long-range electrostatics. PET-MAD's energies favour large dipoles more than r²SCAN's do, so it probably exaggerates differences between layers. The slab's free faces can set its gap. The melt's height is fixed by an assumed volume for each oxide, which the added thickness mostly repeats.", "note": "This is one small glass. Its step scatters from glass to glass by 0.6 to 1.2 V, depending on the layer, so only the mean of many is a prediction. A state's shares are as our DFT code divides it among the atoms, and another division would give other shares.", "caution": "Some of these results are doubtful; see the notes after them.", "zero_of_the_shifts": "The blank only adds HfO₂ to HfO₂, which should shift nothing, yet its vacuum step lies 0.26 ± 0.05 V from that of the stack with no layer, for an unknown cause. So the zero of these shifts is unsure by about that much, and those from the blank were mostly more negative than the measured ones.", "threshold_shift_of_all_cells_V": {"mean": -0.314, "standard_error": 0.079, "cells": 126, "mean_from_the_stack_with_no_layer": -0.048}, "r2SCAN": {"vacuum_step_hafnia_less_silica_eV": -0.227, "slab_gap_eV": 3.746, "highest_filled_state_shares": {"O": 0.94, "Si": 0.0, "Hf": 0.04, "Tb": 0.02, "P": 0.0}, "lowest_empty_state_shares": {"O": 0.64, "Si": 0.28, "Hf": 0.05, "Tb": 0.03, "P": 0.0}, "threshold_shift_V": -1.392, "largest_force_left_eV_per_angstrom": 0.115, "dopants": {"P": {"effective_coordination_number": 3.96, "oxygen_bond_angstrom": 1.537, "share_of_its_oxygens_on_Si": 0.12, "share_of_its_oxygens_on_Hf": 0.62}, "Tb": {"effective_coordination_number": 4.79, "oxygen_bond_angstrom": 2.243, "share_of_its_oxygens_on_Si": 0.26, "share_of_its_oxygens_on_Hf": 0.7}}, "Si_O_Si_bridges": 44, "oxygens_on_one_Si": 8, "O_O_bonds": 0}, "structure_from_the_learned_potentials": {"cell_angstrom": [10.5, 10.5, 30.0], "elements": "O O O O O O Si Si O Si Si O Si Si O O O Si O O O O O Si O Si O O O O O O Si O O Si Si Si O Si O O O O Si O O O Si O O Si Si Si O Si O O O Si O Si O O O Si O O O Si O O O Hf O Hf O O Hf O O O O O Hf Hf O O O O O O Hf O Hf O O O O Hf O O O O O O Hf Hf Hf Hf O O Hf O O O Hf Hf O O O Hf O O O Hf Hf Hf O Hf O O O Hf Hf O O Hf O O O O O Hf O Tb Tb O O O P O O O O Tb Tb O O O P Tb O O O Tb", "tags": "0100101101011100000011111000011001011101100101010000111000100011111111112112211222121222121121121111222111121211222221222121222221211211121121111111111111111111111111", "positions_angstrom": [[6.141, 8.973, 7.608], [2.594, 4.493, 13.735], [9.391, 1.949, 9.368], [10.166, 5.298, 6.562], [0.87, 7.785, 10.212], [6.963, 2.756, 8.721], [8.375, 3.199, 9.467], [0.453, 1.28, 13.893], [1.742, 6.793, 5.79], [4.617, 8.866, 10.789], [8.683, 5.002, 7.168], [8.597, 0.116, 11.372], [9.296, 3.438, 12.462], [2.897, 10.147, 13.111], [5.403, 3.307, 6.763], [3.148, 7.397, 7.967], [1.824, 9.548, 8.291], [3.17, 6.574, 6.562], [3.683, 3.306, 8.741], [4.172, 9.455, 9.357], [6.073, 9.479, 11.183], [8.474, 3.402, 11.064], [9.488, 6.366, 11.438], [3.69, 3.408, 10.401], [4.788, 7.256, 10.558], [0.199, 6.823, 6.312], [8.494, 9.266, 6.884], [4.538, 7.1, 5.834], [6.724, 8.22, 5.313], [4.284, 2.111, 11.173], [4.119, 0.735, 13.478], [7.877, 6.436, 6.947], [0.592, 8.653, 8.878], [2.224, 3.695, 11.05], [10.077, 9.801, 9.362], [9.026, 0.395, 9.822], [0.42, 7.168, 11.637], [6.564, 8.17, 13.779], [7.638, 0.006, 9.122], [8.049, 5.96, 12.063], [2.532, 9.026, 14.246], [3.407, 5.007, 6.814], [8.854, 4.558, 8.742], [1.73, 6.178, 11.994], [5.357, 8.448, 6.251], [8.265, 4.616, 13.091], [4.016, 9.436, 6.593], [5.161, 3.083, 13.64], [8.147, 7.855, 6.102], [7.968, 3.675, 6.483], [6.979, 1.038, 6.775], [7.304, 10.127, 7.596], [5.004, 1.861, 12.622], [5.451, 5.821, 10.221], [7.284, 9.635, 13.483], [4.506, 4.257, 7.729], [0.11, 7.644, 7.714], [5.345, 5.358, 8.643], [7.482, 7.032, 13.099], [3.329, 9.028, 8.042], [9.567, 7.525, 5.334], [6.842, 2.643, 7.111], [0.215, 4.195, 12.588], [6.495, 1.324, 12.299], [3.394, 9.348, 11.772], [7.132, 10.376, 12.018], [4.565, 4.675, 10.946], [9.267, 7.384, 15.13], [6.959, 5.759, 10.856], [1.76, 4.572, 12.335], [0.308, 8.151, 12.871], [1.639, 0.689, 12.904], [10.333, 3.593, 24.685], [0.447, 8.36, 14.892], [10.317, 0.529, 21.049], [10.331, 10.283, 23.16], [5.082, 9.165, 22.873], [8.354, 8.199, 17.991], [5.035, 6.405, 20.529], [5.081, 6.443, 22.673], [5.082, 3.913, 22.863], [6.83, 3.594, 24.683], [4.91, 5.015, 19.003], [8.581, 9.168, 22.867], [5.079, 1.18, 20.574], [6.831, 5.032, 23.154], [10.334, 6.399, 24.625], [10.329, 1.15, 24.637], [6.911, 5.233, 21.003], [1.581, 9.163, 22.868], [10.159, 5.195, 20.962], [3.312, 5.188, 21.004], [1.581, 7.691, 24.257], [3.552, 2.434, 20.109], [3.058, 4.155, 19.164], [8.582, 3.918, 22.871], [6.69, 2.456, 20.786], [1.456, 10.188, 19.118], [8.087, 2.473, 15.382], [9.229, 6.73, 16.984], [5.089, 1.192, 22.676], [8.582, 6.446, 22.671], [3.328, 8.839, 24.687], [6.73, 10.387, 20.988], [8.436, 10.326, 19.25], [10.236, 4.829, 16.927], [8.613, 6.634, 20.568], [1.582, 2.444, 24.262], [6.84, 9.12, 19.004], [5.081, 7.692, 24.26], [1.461, 6.473, 15.116], [9.672, 1.983, 13.057], [10.334, 5.03, 23.154], [3.332, 6.397, 24.629], [1.586, 6.44, 22.671], [10.33, 8.84, 24.684], [3.331, 10.277, 23.159], [10.212, 9.498, 18.47], [6.831, 6.4, 24.628], [6.832, 8.841, 24.686], [8.583, 1.198, 22.676], [1.725, 1.093, 20.435], [1.583, 3.911, 22.867], [6.579, 0.041, 17.084], [3.333, 3.591, 24.684], [3.332, 5.029, 23.154], [8.581, 7.696, 24.256], [5.083, 2.446, 24.258], [3.334, 1.149, 24.628], [8.418, 1.285, 20.597], [1.578, 1.191, 22.679], [6.808, 7.672, 20.343], [3.716, 7.732, 20.19], [6.832, 10.284, 23.161], [1.201, 4.468, 15.612], [9.839, 0.296, 17.118], [1.542, 5.494, 18.991], [8.582, 2.445, 24.262], [3.373, 0.085, 21.126], [8.9, 2.843, 19.374], [6.836, 1.151, 24.636], [10.126, 7.891, 20.121], [4.18, 0.856, 16.73], [10.332, 4.281, 19.127], [7.173, 5.971, 16.436], [3.807, 2.604, 15.453], [8.349, 0.468, 15.701], [5.076, 7.949, 13.302], [5.38, 3.482, 16.358], [6.604, 8.162, 15.421], [5.33, 0.712, 17.686], [4.822, 6.411, 15.664], [1.224, 2.879, 19.445], [0.318, 8.072, 17.064], [10.328, 10.423, 14.557], [6.855, 3.895, 19.154], [1.719, 7.078, 20.504], [8.618, 5.565, 18.822], [2.57, 3.954, 16.851], [1.071, 2.463, 14.859], [6.02, 7.034, 16.381], [3.36, 6.855, 14.034], [5.735, 7.695, 17.705], [5.005, 10.24, 18.895], [5.707, 1.962, 18.505], [6.812, 4.021, 15.011]]}, "structure_after_r2SCAN": {"cell_angstrom": [10.5, 10.5, 30.0], "elements": "O O O O O O Si Si O Si Si O Si Si O O O Si O O O O O Si O Si O O O O O O Si O O Si Si Si O Si O O O O Si O O O Si O O Si Si Si O Si O O O Si O Si O O O Si O O O Si O O O Hf O Hf O O Hf O O O O O Hf Hf O O O O O O Hf O Hf O O O O Hf O O O O O O Hf Hf Hf Hf O O Hf O O O Hf Hf O O O Hf O O O Hf Hf Hf O Hf O O O Hf Hf O O Hf O O O O O Hf O Tb Tb O O O P O O O O Tb Tb O O O P Tb O O O Tb", "tags": "0100101101011100000011111000011001011101100101010000111000100011111111112112211222121222121121121111222111121211222221222121222221211211121121111111111111111111111111", "positions_angstrom": [[6.141, 8.973, 7.608], [2.361, 4.514, 13.691], [9.391, 1.949, 9.368], [10.166, 5.298, 6.562], [0.823, 7.775, 10.199], [6.963, 2.756, 8.721], [8.36, 3.192, 9.449], [0.255, 1.373, 13.879], [1.742, 6.793, 5.79], [4.519, 8.9, 10.881], [8.683, 5.002, 7.168], [8.551, 0.151, 11.356], [9.141, 3.461, 12.393], [2.74, 10.291, 13.059], [5.403, 3.307, 6.763], [3.148, 7.397, 7.967], [1.824, 9.548, 8.291], [3.17, 6.574, 6.562], [3.683, 3.306, 8.741], [4.172, 9.455, 9.357], [5.974, 9.648, 11.082], [8.282, 3.386, 11.031], [9.349, 6.532, 11.477], [3.655, 3.433, 10.384], [4.716, 7.296, 10.488], [0.199, 6.823, 6.312], [8.494, 9.266, 6.884], [4.538, 7.1, 5.834], [6.724, 8.22, 5.313], [4.291, 2.139, 11.102], [4.03, 0.796, 13.376], [7.877, 6.436, 6.947], [0.592, 8.653, 8.878], [2.17, 3.657, 11.006], [10.077, 9.801, 9.362], [9.026, 0.397, 9.819], [0.338, 7.212, 11.629], [6.289, 8.249, 13.546], [7.638, 0.006, 9.122], [7.918, 6.027, 12.034], [2.408, 9.214, 14.237], [3.407, 5.007, 6.814], [8.854, 4.558, 8.742], [1.61, 6.139, 11.89], [5.357, 8.448, 6.251], [8.18, 4.683, 13.03], [4.016, 9.436, 6.593], [5.012, 3.189, 13.545], [8.147, 7.855, 6.102], [7.968, 3.675, 6.483], [6.979, 1.038, 6.775], [7.304, 10.127, 7.596], [4.937, 1.911, 12.579], [5.378, 5.866, 10.201], [7.165, 9.633, 13.355], [4.506, 4.257, 7.729], [0.11, 7.644, 7.714], [5.345, 5.358, 8.643], [7.16, 6.993, 13.05], [3.329, 9.028, 8.042], [9.567, 7.525, 5.334], [6.842, 2.643, 7.111], [0.063, 4.204, 12.382], [6.462, 1.413, 12.33], [3.155, 9.48, 11.676], [7.053, 10.469, 11.943], [4.472, 4.736, 10.932], [8.975, 7.657, 14.94], [6.903, 5.79, 10.783], [1.625, 4.534, 12.247], [0.42, 8.17, 12.879], [1.496, 0.857, 12.906], [9.577, 3.566, 24.321], [0.213, 8.516, 14.976], [9.556, 0.437, 20.547], [9.575, 10.257, 22.796], [4.326, 9.138, 22.508], [7.729, 8.31, 17.651], [4.336, 6.412, 20.186], [4.325, 6.416, 22.309], [4.326, 3.887, 22.499], [6.073, 3.567, 24.318], [4.16, 5.022, 18.704], [7.825, 9.142, 22.503], [4.336, 1.139, 20.207], [6.075, 5.005, 22.789], [9.578, 6.373, 24.261], [9.573, 1.123, 24.272], [6.185, 5.23, 20.622], [0.824, 9.137, 22.504], [9.39, 5.132, 20.618], [2.559, 5.237, 20.68], [0.824, 7.664, 23.893], [2.818, 2.42, 19.783], [2.314, 4.178, 18.918], [7.826, 3.892, 22.507], [5.913, 2.462, 20.415], [0.891, 10.14, 18.868], [7.787, 2.421, 15.212], [8.758, 6.879, 16.773], [4.333, 1.166, 22.312], [7.825, 6.419, 22.306], [2.572, 8.813, 24.323], [5.966, 10.361, 20.618], [7.619, 10.451, 18.843], [9.686, 4.918, 16.554], [7.854, 6.571, 20.233], [0.825, 2.418, 23.897], [6.125, 9.125, 18.644], [4.325, 7.666, 23.896], [1.213, 6.606, 15.033], [9.488, 2.028, 13.006], [9.577, 5.003, 22.79], [2.576, 6.37, 24.265], [0.83, 6.414, 22.307], [9.574, 8.814, 24.32], [2.575, 10.251, 22.795], [9.532, 9.606, 18.457], [6.074, 6.373, 24.264], [6.076, 8.815, 24.321], [7.826, 1.171, 22.312], [1.031, 1.111, 20.108], [0.827, 3.885, 22.503], [5.902, 0.049, 16.674], [2.576, 3.564, 24.32], [2.576, 5.003, 22.79], [7.824, 7.669, 23.891], [4.327, 2.419, 23.894], [2.578, 1.122, 24.264], [7.62, 1.343, 20.242], [0.821, 1.164, 22.314], [6.102, 7.669, 19.962], [3.043, 7.752, 19.813], [6.076, 10.257, 22.796], [0.835, 4.637, 15.487], [9.379, 0.281, 16.955], [0.782, 5.509, 18.684], [7.826, 2.419, 23.898], [2.654, 0.068, 20.778], [8.147, 2.864, 19.017], [6.08, 1.124, 24.272], [9.355, 7.888, 19.853], [3.557, 0.989, 16.31], [9.596, 4.269, 18.785], [6.781, 6.107, 16.058], [3.539, 2.943, 15.303], [7.91, 0.387, 15.533], [4.846, 8.167, 12.873], [5.219, 3.659, 16.34], [6.096, 8.275, 15.159], [4.65, 0.676, 17.293], [4.455, 6.391, 15.184], [0.498, 2.876, 19.093], [-0.141, 8.119, 17.039], [10.144, 10.504, 14.5], [6.073, 3.874, 18.638], [1.028, 7.134, 20.15], [7.954, 5.598, 18.428], [2.194, 4.103, 16.732], [0.792, 2.612, 14.801], [5.552, 7.057, 16.014], [2.943, 7.1, 13.692], [5.134, 7.619, 17.342], [4.258, 10.166, 18.435], [5.0, 1.877, 18.192], [6.658, 4.073, 14.863]]}, "notes_on_the_results": {"known_limit": "Where our DFT code holds a lanthanide's 4f shell in the core, it uses pslibrary's PAW files with an added f projector. That projector was set by agreement with VASP, so a repeat in VASP isn't wholly independent. "}, "run_times": ["melt and quench of 2 cells with the learned potential PET-MAD, 64 runs (166 atoms): 2,420 to 5,360 s each on 4 vCPUs (AMD EPYC, Intel Xeon).", "r²SCAN relaxation in our DFT code, 128 runs (166 atoms): 146 to 1,028 s each on 16 vCPUs (AMD EPYC, Intel Xeon).", "HSE06 single point in our DFT code, 4 runs (166 atoms): 544 to 955 s each on 16 vCPUs (AMD EPYC, Intel Xeon)."]}